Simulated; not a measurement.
{"formula": "Y2Ru5AlSi2", "space_group": "P4/mbm", "property": "orbital make-up of the electronic states", "method": {"name": "r²SCAN, with Löwdin's projections of the states", "program": "our DFT code", "known_error": "In our tests on 61 crystals, our DFT code and VASP agreed within 0.05 eV on a centre and 1 point on a share nine times in ten, but another choice of orbitals often changes a share by 10 to 60% of itself, and typically moves a centre by 0.1 eV, or by 0.3 for an early metal's d and 0.7 for a metal's p."}, "notes": ["Our DFT code projects the states on free atoms' orbitals, made orthogonal by Löwdin's method, and our own script averages over energy, so counts and shares are approximate.", "A shell's centre is the mean energy of the middle 80% of its filled states, over all its element's atoms, and its marks are the means around their 10% and 90% points. Its count includes its share of the bonds, so a formally empty shell has one too.", "Energies are from the Fermi level, and states are counted down to −12 eV, or −17 for Y 4d, Al 3p and Si 3p. A shell may have gaps between its marks, so its centre is a mean and needn't be a level. Weight in a distant band can pull a mark far out, and the centre too.", "Densities of states are of both spins, and are converged to about 5%, except beside narrow peaks and in dips. Those at the Fermi level are averaged over about 0.1 eV, so beside a steep edge they take in its tail.", "The rest of the states lies in shells that aren't named, such as most elements' outer s, or in no orbital, as between the atoms. Most metals' empty p shells aren't projected on, so their neighbours' counts and shares take in part of that weight.", "The d shell of Y is wide enough to take in part of the neighbours' states, so its weight in the filled states and at the Fermi level can be too high."], "structure": {"cell": {"a": 9.921, "c": 3.202}, "sites": [["Y", "4g", 0.1731, 0.6731, 0], ["Ru", "2c", 0, 0.5, 0.5], ["Ru", "8j", 0.0674, 0.2071, 0.5], ["Al", "2a", 0, 0, 0], ["Si", "4g", 0.3723, 0.8723, 0]], "relaxed_in": "r²SCAN", "starting_structure": "a calculated one from the Alexandria database"}, "values": {"filled_shells": {"Y 4d": {"electrons_per_atom": 2.0, "centre_eV": -2.4, "lower_mark_eV": -6.0, "upper_mark_eV": -0.5}, "Ru 4d": {"electrons_per_atom": 7.5, "centre_eV": -2.07, "lower_mark_eV": -4.5, "upper_mark_eV": -0.5}, "Al 3p": {"electrons_per_atom": 2.1, "centre_eV": -2.64, "lower_mark_eV": -5.3, "upper_mark_eV": -0.6}, "Si 3p": {"electrons_per_atom": 2.6, "centre_eV": -3.93, "lower_mark_eV": -5.7, "upper_mark_eV": -1.4}}, "states_at_the_fermi_level_per_eV_per_atom": 0.57, "mean_states_per_eV_per_atom_in_ranges_from_the_fermi_level": {"−1.5 to 0 eV": 1.19, "−0.3 to 0 eV": 0.8, "0 to 0.3 eV": 0.37, "0 to 1.5 eV": 0.28}, "shares_at_the_fermi_level_percent": {"Ru 4d": 73, "Y 4d": 9, "Si 3p": 4, "Al 3p": 4, "the rest": 10}, "states_at_the_fermi_level_per_eV_per_atom_of_its_element": {"Y 4d": 0.26, "Ru 4d": 0.83, "Al 3p": 0.21, "Si 3p": 0.13}}, "ground_state": {"method": "r²SCAN", "program": "our DFT code", "energy_above_hull_meV_per_atom": 29, "magnetic_order": "none"}, "notes_on_the_results": {"notes": ["Within 1.5 eV of the Fermi level the density of states, per eV and atom and averaged over about 0.1 eV, is highest (1.59) at −1.00 eV. Within 1.5 eV of the Fermi level it is lowest (0.12) at +1.05 eV."]}, "run_times": {"this_property": ["Our DFT code, r²SCAN single point with density of states (20 atoms, 176 k-points, 980-point k-mesh for the density of states): 41 s on 16 vCPUs (Intel Xeon)."]}}